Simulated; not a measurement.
{"conductor": "NbAs (TaAs type)", "space_group": "I4_1md (109)", "shape": "a free-standing (112) film whose faces are the two unlike sides of one cut, with the upper ending in Nb", "atoms_in_the_bare_cut's_repeat": "Nb6As6", "cover_on_the_upper_face": "F", "nominal_thickness_nm_at_r²SCAN's_lattice": 0.68, "series": ["The (112) films of NbAs (TaAs type) whose faces are the two unlike sides of one cut, with the upper ending in Nb, with F on the upper face", "Covers on the 0.68 nm (112) film of NbAs (TaAs type) whose faces are the two unlike sides of one cut, with the upper ending in Nb"], "about": "The ballistic conductance counts the channels that are open along the current, with the atoms at rest. It's the most that this perfect periodic structure could pass, with ideal contacts, and isn't a resistivity: a real line conducts far less once it's longer than a mean free path, and roughness can scatter its surface's states most.", "method": "Plane-wave PAW DFT in VASP, in r²SCAN, PBEsol and RPBE, at 450 eV, with the datasets F, As and Nb_pv, about 13 Å of vacuum and no dipole correction. The structure is r²SCAN's, and in PBEsol and RPBE it's scaled evenly to that method's own bulk volume, without being relaxed again. The self-consistent run, which gives the work function, has a Gaussian smearing of 0.06 eV, and k-points that span 60 Å or more. In its fixed potential we took the bands and their slopes at 216 k-points in r²SCAN. Our own script then continued each level linearly across its cell of that mesh, found the chemical potential at 300 K, and averaged the number of open channels over the electrons' energies. The bulk's values are calculated likewise, along the same direction, with our tests' finer mesh and shorter step, which may still leave them a few per cent too high. The nominal thickness is that of a layer that holds the conductor's atoms at the bulk's mean volume for an atom. The adsorption energy is over the bare film and half of a molecule of F2, at 0 K and with no zero-point energy, so a negative one binds. 1 fΩ m² is 10⁻¹⁵ Ω m², and one quantum is 77.5 µS.", "structure_found_by": "It's a flat cut through the crystal. It keeps r²SCAN's bulk lattice along its plane, in the shortest repeat. PBEsol relaxed all its atoms, both as cut and from a shaken start with no symmetry. The shaken one ended no lower, to within 5 meV, so r²SCAN then relaxed the other. Longer repeats and other packings weren't searched, so it needn't be the lowest form, and a real film might reconstruct or break up. One F atom in each repeat was then set on the upper face at 6 places in turn, and the whole film was shaken and relaxed in PBEsol. Those ended up to 0.27 eV apart, and r²SCAN relaxed the lowest, in any symmetry that it nearly had and that cost it no energy. It did the same for the next that was over 0.02 eV higher, and this is the lower of the two. Other coverages, other orders and starts beneath the face weren't tried. The cover has one atom in each repeat of the bare film, or 3.2 per nm². It's perfectly ordered, so it changes the bands but scatters nothing. Its atoms lie 4.9 Å apart, in rows that are 6.4 Å apart and run at 0° to [1-10] and 90° to [11-1]. r²SCAN's relaxation has 0.1 eV of smearing, and k-points that span 40 Å or more. With those it also tried a start with parallel moments and one with mixed signs. The cell is 0.102 eV lower with moments, so it was relaxed again with them, and the other methods start from those. Each method's final run also started from larger moments, whose state is taken, with no further relaxation, if it's over 3 meV lower. Another magnetic order may be lower still. The bare film, with which it's compared, is magnetic.", "tests": "Our sums gave free electrons' exact conductance within 1% in one, two and three dimensions, but they can miscount at a node or a small gap, usually upwards, unless the mesh there is very fine. Several metals' bulk conductances are within about 1% of those that a second code, our DFT code, gave by another method, and CoSi's and CuAl2's within 3%. A finer mesh moved most tested bulks' by at most about 1%. In seven films, of Cu, Ru, Mo, NiAl, MoP, CoSi and NbAs, a cutoff of 600 eV, 5 Å more vacuum, denser k-points or a finer mesh for the bands moved r²SCAN's conductance by at most 1.1%, its excess energy by 0.4% and its work function by 0.03 eV (0.7%). ", "lab_check": "The conductance hasn't been checked against measurements. The work functions missed our check, on 24 clean faces of ten elements, in films of 1.5 nm or more, against Derry, Kern and Worth's recommended values (as arXiv:1902.07811 quotes them). On average r²SCAN's were 0.28 eV (5.9%) off, PBEsol's 0.20 eV (4.2%) and RPBE's 0.41 eV (8.7%), mostly too low, where our mark was 5%. Their changes between faces were 38 to 43% off, against a mark of 35%, though about 89% had the right sign.", "doubts": ["Some of these results are doubtful; see the notes after them."], "results": {"r²SCAN": {"ballistic_conductance_along": {"[1-10]": {"in_quanta_of_2e2_over_h_per_nm_of_width": 0.77, "per_area_of_the_cross_section_per_fOhm_m2": 0.0879, "the_bulk's_per_fOhm_m2": 0.0521, "over_the_bulk's": 1.69, "over_the_bare_film's": 3.34, "quanta_with_the_chemical_potential_shifted_by_eV": {"-0.2": 1.03, "-0.1": 0.558, "+0.1": 1.79, "+0.2": 2.25}, "percent_in_the_up_spin": 78, "conductivity_over_the_bulk's_if_all_states_had_one_lifetime": 0.805}, "[11-1]": {"in_quanta_of_2e2_over_h_per_nm_of_width": 0.514, "per_area_of_the_cross_section_per_fOhm_m2": 0.0586, "the_bulk's_per_fOhm_m2": 0.0291, "over_the_bulk's": 2.02, "over_the_bare_film's": 1.36, "quanta_with_the_chemical_potential_shifted_by_eV": {"-0.2": 0.838, "-0.1": 0.305, "+0.1": 1.66, "+0.2": 2.41}, "percent_in_the_up_spin": 66, "conductivity_over_the_bulk's_if_all_states_had_one_lifetime": 0.862}}, "density_of_states_at_the_chemical_potential_per_eV_and_atom_of_the_conductor": 0.218, "the_bulk's_density_of_states": 0.0445, "mean_of_the_two_faces'_work_functions_eV": 4.45, "adsorption_energy_eV_per_atom": -4.85, "moments_in_the_atoms'_spheres_muB": {"least": -0.03, "most": 0.78, "sum": 2.39}}, "PBEsol": {"lengths_scaled_by": 0.9915, "ballistic_conductance_along": {"[1-10]": {"in_quanta_of_2e2_over_h_per_nm_of_width": 3.06, "per_area_of_the_cross_section_per_fOhm_m2": 0.352, "the_bulk's_per_fOhm_m2": 0.0565, "over_the_bulk's": 6.22, "over_the_bare_film's": 0.86, "quanta_with_the_chemical_potential_shifted_by_eV": {"-0.2": 1.71, "-0.1": 2.63, "+0.1": 3.28, "+0.2": 2.85}, "percent_in_the_up_spin": 60, "conductivity_over_the_bulk's_if_all_states_had_one_lifetime": 2.44}, "[11-1]": {"in_quanta_of_2e2_over_h_per_nm_of_width": 2.73, "per_area_of_the_cross_section_per_fOhm_m2": 0.315, "the_bulk's_per_fOhm_m2": 0.0316, "over_the_bulk's": 9.94, "over_the_bare_film's": 0.75, "quanta_with_the_chemical_potential_shifted_by_eV": {"-0.2": 1.52, "-0.1": 2.68, "+0.1": 2.53, "+0.2": 1.93}, "percent_in_the_up_spin": 51, "conductivity_over_the_bulk's_if_all_states_had_one_lifetime": 5.0}}, "density_of_states_at_the_chemical_potential_per_eV_and_atom_of_the_conductor": 0.957, "the_bulk's_density_of_states": 0.0483, "mean_of_the_two_faces'_work_functions_eV": 4.48, "adsorption_energy_eV_per_atom": -4.76, "moments_in_the_atoms'_spheres_muB": {"least": -0.01, "most": 0.28, "sum": 0.6}}, "RPBE": {"lengths_scaled_by": 1.0074, "ballistic_conductance_along": {"[1-10]": {"in_quanta_of_2e2_over_h_per_nm_of_width": 1.25, "per_area_of_the_cross_section_per_fOhm_m2": 0.142, "the_bulk's_per_fOhm_m2": 0.0556, "over_the_bulk's": 2.55, "over_the_bare_film's": 1.49, "quanta_with_the_chemical_potential_shifted_by_eV": {"-0.2": 1.81, "-0.1": 1.57, "+0.1": 2.0, "+0.2": 2.51}, "percent_in_the_up_spin": 52, "conductivity_over_the_bulk's_if_all_states_had_one_lifetime": 1.06}, "[11-1]": {"in_quanta_of_2e2_over_h_per_nm_of_width": 1.02, "per_area_of_the_cross_section_per_fOhm_m2": 0.115, "the_bulk's_per_fOhm_m2": 0.0312, "over_the_bulk's": 3.69, "over_the_bare_film's": 0.866, "quanta_with_the_chemical_potential_shifted_by_eV": {"-0.2": 1.43, "-0.1": 1.17, "+0.1": 1.76, "+0.2": 2.39}, "percent_in_the_up_spin": 40, "conductivity_over_the_bulk's_if_all_states_had_one_lifetime": 1.58}}, "density_of_states_at_the_chemical_potential_per_eV_and_atom_of_the_conductor": 0.488, "the_bulk's_density_of_states": 0.0529, "mean_of_the_two_faces'_work_functions_eV": 4.31, "adsorption_energy_eV_per_atom": -4.37, "moments_in_the_atoms'_spheres_muB": {"least": -0.02, "most": 0.64, "sum": 2.05}}, "PBEsol+SOC": {"no_result": "It's magnetic in PBEsol, and we added spin–orbit coupling only where there are no moments."}}, "agreement_on_the_conductance_per_area": {"[1-10]": {"range_across_methods_as_percent_of_their_mean": 136, "it_is": "above the bulk's in every method"}, "[11-1]": {"range_across_methods_as_percent_of_their_mean": 157, "it_is": "above the bulk's in every method"}}, "inside_the_film": {"about": "In r²SCAN. The shares of the conductance along [1-10] weigh each state by its projections on the atoms' spheres, which favour d orbitals.", "layers": 6, "spacings_of_the_top_layers_in_the_bulk_and_here_A": [[0.372, 0.128], [1.893, 2.029], [0.372, 0.367]], "the_cover": {"atoms_per_nm2": 3.2, "height_over_the_conductor's_highest_atom_A": 1.37, "bonds_within_1.25_times_its_shortest_A": {"Nb": [2.16, 2.18]}, "percent_of_the_conductance": 1.0}, "percent_of_the_conductance_by_layer_from_the_top": [["Nb2", 44.0], ["As2", 6.2], ["Nb2", 20.9], ["As2", 2.0], ["Nb2", 24.3], ["As2", 1.7]]}, "structure_in_r²SCAN": {"repeat_A": [[4.9062, 0.0, 0.0], [0.0, 6.3826, 0.0]], "currents'_directions": {"[1-10]": [1.0, 0.0, 0.0], "[11-1]": [0.0, -1.0, 0.0]}, "atoms_A": [["As", 3.711, 2.183, 7.34], ["As", 2.246, 5.372, 7.351], ["Nb", 1.231, 1.305, 7.94], ["Nb", -0.177, 4.501, 7.938], ["As", 1.124, 3.18, 9.723], ["As", -0.093, -0.005, 9.72], ["Nb", 3.562, 2.267, 10.08], ["Nb", 2.364, 5.476, 10.097], ["As", 3.554, 4.054, 12.05], ["As", 2.433, 0.926, 12.185], ["Nb", 1.123, 3.229, 12.251], ["Nb", 0.0, -0.118, 12.24], ["F", 0.956, 4.886, 13.625]], "their_moments_muB": [-0.03, -0.03, 0.74, 0.77, -0.02, -0.03, 0.0, -0.03, -0.01, -0.02, 0.36, 0.64, 0.0]}, "notes_on_the_results": {"doubts": ["It has moments in r²SCAN, unlike the bulk in these runs. r²SCAN tends to overestimate a metal's moments, so they may be too large or spurious.", "The methods differ by over half on the largest moment, which is part of their spread.", "In r²SCAN and RPBE the conductance changes by over half within 0.1 eV of the chemical potential, so a small error in the levels would move it much.", "Of the bare film. In r²SCAN it has a gap, so only thermal carriers conduct, and their number is very unsure, as these functionals usually underestimate gaps. The work function is then counted from within that gap.", "Of the bare film. In RPBE the conductance changes by over half within 0.1 eV of the chemical potential, so a small error in the levels would move it much."]}, "run_times": ["r²SCAN relaxation of a bulk crystal, in VASP, 2 runs (4 atoms): 49 to 277 s each on 16 vCPUs (AMD EPYC).", "r²SCAN bands of a bulk crystal, in VASP (4 atoms): 8,225 s on 32 vCPUs (AMD EPYC).", "PBEsol relaxation of a bulk crystal, in VASP, 2 runs (4 atoms): 22 to 97 s each on 16 vCPUs (AMD EPYC, Intel Xeon).", "PBEsol bands of a bulk crystal, in VASP (4 atoms): 2,937 s on 32 vCPUs (AMD EPYC).", "RPBE relaxation of a bulk crystal, in VASP, 2 runs (4 atoms): 27 to 112 s each on 16 vCPUs (AMD EPYC, Intel Xeon).", "RPBE bands of a bulk crystal, in VASP (4 atoms): 5,113 s on 32 vCPUs (AMD EPYC).", "PBEsol bands with spin–orbit coupling of a bulk crystal, in VASP (4 atoms): 16,429 s on 32 vCPUs (AMD EPYC).", "PBEsol relaxation of a film, in VASP, 10 runs (12 to 13 atoms): 148 to 3,296 s each on 16 vCPUs (AMD EPYC, Intel Xeon).", "r²SCAN relaxation of a film, in VASP, 6 runs (12 to 13 atoms): 1,527 to 3,307 s each on 16 vCPUs (AMD EPYC, Intel Xeon).", "r²SCAN single point of a film, in VASP, 9 runs (12 to 13 atoms): 860 to 3,354 s each on 16 vCPUs (AMD EPYC, Intel Xeon).", "r²SCAN bands of a film, in VASP, 2 runs (12 to 13 atoms): 5,995 to 10,784 s each on 16 vCPUs (AMD EPYC).", "r²SCAN single point of a bulk crystal, in VASP (4 atoms): 578 s on 16 vCPUs (AMD EPYC).", "PBEsol bands of a film, in VASP, 2 runs (12 to 13 atoms): 2,279 to 5,576 s each on 16 vCPUs (AMD EPYC).", "PBEsol single point of a film, in VASP, 3 runs (12 to 13 atoms): 446 to 1,160 s each on 16 vCPUs (AMD EPYC, Intel Xeon).", "PBEsol single point of a bulk crystal, in VASP (4 atoms): 184 s on 16 vCPUs (AMD EPYC).", "RPBE bands of a film, in VASP, 2 runs (12 to 13 atoms): 2,090 to 3,370 s each on 16 vCPUs (AMD EPYC).", "RPBE single point of a film, in VASP, 3 runs (12 to 13 atoms): 448 to 818 s each on 16 vCPUs (AMD EPYC, Intel Xeon).", "RPBE single point of a bulk crystal, in VASP (4 atoms): 265 s on 16 vCPUs (AMD EPYC).", "PBEsol relaxation of a film, in VASP, which ended unfinished, 2 runs (13 atoms): 2,279 to 2,858 s each on 16 vCPUs (Intel Xeon).", "r²SCAN relaxation of a film, in VASP, which ended unfinished, 3 runs (13 atoms): 3,361 to 7,122 s each on 16 vCPUs (AMD EPYC).", "r²SCAN relaxation of a molecule, in VASP, 2 runs (2 atoms): 22 to 31 s each on 16 vCPUs (AMD EPYC).", "r²SCAN single point of a molecule, in VASP (2 atoms): 42 s on 16 vCPUs (AMD EPYC).", "PBEsol relaxation of a molecule, in VASP, 2 runs (2 atoms): 6 to 47 s each on 16 vCPUs (AMD EPYC).", "PBEsol single point of a molecule, in VASP (2 atoms): 12 s on 16 vCPUs (AMD EPYC).", "RPBE relaxation of a molecule, in VASP, 2 runs (2 atoms): 8 to 17 s each on 16 vCPUs (AMD EPYC).", "RPBE single point of a molecule, in VASP (2 atoms): 12 s on 16 vCPUs (AMD EPYC)."]}